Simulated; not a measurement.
{"formula": "C8H9NO3", "space_group": "P2_1", "property": "refractive index and optical absorption", "method": {"name": "r²SCAN+rVV10 by independent particles, moved to HSE06's gap, without excitons, local fields, phonons or spin–orbit coupling", "program": "dft", "known_error": "In our tests on three crystals of molecules or rare-gas atoms the refractive index was 6 to 9% too high, partly because their relaxed cells are denser than the measured ones."}, "notes": ["Local fields, which are strong in a molecule or a molecular ion, would lower the index most along its bonds, and can halve the birefringence, though they hardly changed a carbonate's.", "The onsets rest on HSE06's gap, which is too narrow in such crystals, and leave out excitons, which lower a real edge and so take back much of that error, or reverse it. In our two tests, that gap lay 0.3 and 0.4 eV above the measured edge of absorption.", "Coordinates of k are in the reciprocal axes of the conventional cell.", "The remaining notes are on the crystal's structure and ground state.", "In a crystal of molecules, the gap in r²SCAN+rVV10 was typically 35 to 45% narrower than by G₀W₀ in our tests."], "structure": {"cell": {"a": 4.731, "b": 9.934, "c": 8.197, "beta": 101.4}, "sites": [["C", "2a", 0.0079, 0, 0.056], ["C", "2a", 0.18, 0.1867, 0.6007], ["C", "2a", 0.2172, 0.4477, 0.0654], ["C", "2a", 0.2797, 0.0479, 0.5537], ["C", "2a", 0.3488, 0.9632, 0.712], ["C", "2a", 0.39, 0.2466, 0.7422], ["C", "2a", 0.4185, 0.5268, 0.1611], ["C", "2a", 0.4276, 0.6715, 0.1475], ["H", "2a", -0.0284, 0.1732, 0.6387], ["H", "2a", 0.1018, -0.0004, 0.4681], ["H", "2a", 0.1513, 0.9654, 0.764], ["H", "2a", 0.2243, 0.3393, 0.0824], ["H", "2a", 0.3002, 0.2914, 0.419], ["H", "2a", 0.231, 0.7868, 0.6307], ["H", "2a", 0.2818, 0.7191, 0.0447], ["H", "2a", 0.3907, 0.3555, 0.7535], ["H", "2a", 0.4527, 0.0633, 0.3611], ["O", "2a", 0.1223, 0.2727, 0.4605], ["O", "2a", 0.4165, 0.8283, 0.6821], ["O", "2a", 0.4743, 0.5584, 0.5192], ["N", "2a", 0.2011, 0.0407, 0.1532]], "relaxed_in": "r²SCAN+rVV10", "starting_structure": "a measured one from the Crystallography Open Database"}, "values": {"refractive_index_at_long_wavelengths": 1.77, "electronic_permittivity": 3.13, "refractive_index_at_589_nm": 1.84, "refractive_index_at_589_nm_by_polarisation": {"at 34° from c": 1.57, "along b": 1.79, "at 46° from a": 2.13}, "birefringence_at_long_wavelengths": 0.451, "birefringence_at_589_nm": 0.565, "abbe_number": 12, "onset_of_direct_absorption_at_1_per_μm_eV": 3.4, "onset_above_band_gap_eV": 0.0, "onset_of_direct_absorption_at_10_per_μm_eV": 3.62, "direct_absorption_at_589_nm_per_μm": 0, "efficiency_of_an_ideal_solar_cell_0.5_μm_thick_by_direct_absorption_percent": 1.7}, "ground_state": {"method": "r²SCAN+rVV10", "program": "dft", "energy_above_hull_meV_per_atom": 275, "magnetic_order": "none"}, "notes_on_the_results": {"notes": ["Every transition is moved up by 0.83 eV, which makes the least direct gap 3.40 eV, as in HSE06. That is also its band gap.", "The transition across r²SCAN+rVV10's least direct gap, at a point near k = (0.49, 0, −0.31), is weak: its Kane energy 2|p|²/m is 0.24 eV, as a mean over polarisations. The first transition at that point whose mean Kane energy is 1 eV or more lies 0.27 eV higher.", "Some polarisation reaches 1 per μm at 3.40 eV, and at 3.67 eV all of them do, a spread of 0.27 eV. The first polarisation lies along b and the last at 27° from c, 90° apart.", "Up to 10 eV, the mean ε₂, smoothed by 0.1 eV, has 5 peaks, of which the lowest in energy and the most prominent are 3.7 at 3.8 eV, 3.5 at 4.5 eV, 1.0 at 7.6 eV and 3.0 at 9.0 eV.", "The remaining notes are on the crystal's structure and ground state.", "Its volume ends 6% smaller than in the measured structure from which it began. The calculation leaves out thermal and zero-point expansion."]}, "run_times": {"this_property": ["HSE06 single point with band energies (42 atoms, 24 k-points, bands at 5 k-points): 28 s on 16 vCPUs (AMD EPYC).", "r²SCAN+rVV10 single point with independent-particle optics (42 atoms, 48 k-points, 24-point k-mesh for the optics, 160 bands, k·p interpolation between the k-points): 32 s on 16 vCPUs (AMD EPYC).", "r²SCAN+rVV10 single point with independent-particle optics (42 atoms, 48 k-points, 1 k-point for the optics, 58 empty bands): 28 s on 16 vCPUs (AMD EPYC).", "Together these used 23 vCPU-minutes."]}}